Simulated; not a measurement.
{"formula": "RbZnBP2O8", "space_group": "P-1", "property": "orbital make-up of the electronic states", "method": {"name": "r²SCAN, with Löwdin's projections of the states", "program": "our DFT code", "known_error": "In our tests on 61 crystals, our DFT code and VASP agreed within 0.05 eV on a centre and 1 point on a share nine times in ten, but another choice of orbitals often changes a share by 10 to 60% of itself, and typically moves a centre by 0.1 eV, or by 0.3 for an early metal's d and 0.7 for a metal's p."}, "notes": ["Our DFT code projects the states on free atoms' orbitals, made orthogonal by Löwdin's method, and our own script averages over energy, so counts and shares are approximate.", "A shell's centre is the mean energy of the middle 80% of its filled states, over all its element's atoms, and its marks are the means around their 10% and 90% points. Its count includes its share of the bonds, so a formally empty shell has one too.", "What a shell has below the lowest energy that is counted, as in the 2s bands of N, O and F, is left out, so its count can be short.", "In our tests against measurement (in arXiv:1505.05245 and arXiv:2007.11150), r²SCAN put the d states of Zn and Cd 1.6 to 3.2 eV too high.", "Energies are from the valence-band top, and states are counted down to −12 eV, or −17 for Rb 4p and Zn 3d. A shell may have gaps between its marks, so its centre is a mean and needn't be a level. Weight in a distant band can pull a mark far out, and the centre too.", "The shares of the highest filled and the lowest empty state are means over any states that are degenerate with them. Those within 0.3 eV can differ, since a flatter band nearby can outweigh that state.", "These states are calculated without spin–orbit coupling, which would split Rb 4p.", "The remaining notes are on the crystal's structure and ground state.", "The gap in r²SCAN is typically 20 to 30% too narrow, by our tests."], "caution": "Some of these results are doubtful; see the notes after them.", "values": {"filled_shells": {"Rb 4p": {"electrons_per_atom": 6.0, "centre_eV": -8.22, "lower_mark_eV": -8.3, "upper_mark_eV": -8.0}, "Zn 3d": {"electrons_per_atom": 9.9, "centre_eV": -3.5, "lower_mark_eV": -5.2, "upper_mark_eV": -1.3}, "B 2p": {"electrons_per_atom": 1.1, "centre_eV": -6.73, "lower_mark_eV": -8.9, "upper_mark_eV": -3.4}, "P 3p": {"electrons_per_atom": 1.1, "centre_eV": -5.28, "lower_mark_eV": -8.2, "upper_mark_eV": -2.2}, "O 2p": {"electrons_per_atom": 5.1, "centre_eV": -2.86, "lower_mark_eV": -7.2, "upper_mark_eV": -0.4}}, "shares_within_0.3_eV_of_the_valence_band_top_percent": {"O 2p": 90, "Zn 3d": 8, "the rest": 2}, "shares_within_0.3_eV_of_the_conduction_band_bottom_percent": {"O 2p": 5, "P 3p": 1, "the rest": 94}, "shares_of_the_highest_filled_state_percent": {"O 2p": 92, "Zn 3d": 7, "the rest": 1}, "shares_of_the_lowest_empty_state_percent": {"O 2p": 4, "the rest": 96}}, "structure": {"cell": {"a": 7.46, "b": 7.632, "c": 7.855, "alpha": 118.78, "beta": 101.7, "gamma": 103.62}, "sites": [["Rb", "2i", 0.229, 0.3367, 0.0852], ["Zn", "2i", 0.3016, 0.7058, 0.7585], ["B", "2i", 0.2016, 0.9251, 0.4314], ["P", "2i", 0.0499, 0.2211, 0.4158], ["P", "2i", 0.465, 0.8877, 0.2234], ["O", "2i", 0.0519, 0.7515, 0.4225], ["O", "2i", 0.0935, 0.818, 0.7797], ["O", "2i", 0.095, 0.0127, 0.3353], ["O", "2i", 0.2379, 0.4206, 0.5201], ["O", "2i", 0.3036, 0.8139, 0.3005], ["O", "2i", 0.3356, 0.0967, 0.6467], ["O", "2i", 0.4118, 0.6993, 0.0009], ["O", "2i", 0.4808, 0.1006, 0.2484]], "relaxed_in": "r²SCAN", "starting_structure": "a measured one from the Crystallography Open Database"}, "ground_state": {"method": "r²SCAN", "program": "our DFT code", "energy_above_hull_meV_per_atom": 0, "magnetic_order": "none"}, "notes_on_the_results": {"notes": ["The highest energy at which Rb 4p holds most of the states is −8.05 eV, with no empty range between that and the next filled states.", "The rest of the states lies in shells that aren't named, such as most elements' outer s, or in no orbital, as between the atoms. At the conduction-band bottom it is so large that the named shells are a poor description. Most metals' empty p shells aren't projected on, so their neighbours' counts and shares take in part of that weight."]}, "run_times": {"this_property": ["Our DFT code, r²SCAN single point with density of states (26 atoms, 4×4×4 k-mesh, 9×9×9 k-mesh for the density of states): 89 s on 16 vCPUs (AMD EPYC)."]}}